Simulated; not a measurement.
{"formula": "BaSi2O5", "space_group": "Pnma", "property": "relaxed structure and ground state", "method": {"name": "PBE", "program": "dft", "in_general": "The crystal is relaxed with density functional theory in a plane-wave PAW code, using PBE, a GGA functional, with spin. DFT starts from a learned potential's guess (PET-MAD or PET-OMat) where that lies near the starting structure, and from the starting structure too where the guess goes far. A few collinear magnetic orders are tried wherever a moment survives, and the relaxation keeps the starting symmetry unless such an order lowers it. All this is at 0 K, for perfectly ordered crystals, without zero-point energy, spin–orbit coupling, a Hubbard U or long-range dispersion forces."}, "values": {"volume_Å3_per_atom": 15.62, "density_g_per_cm3": 3.63, "formation_energy_eV_per_atom": -2.92, "band_gap_eV": 4.81, "least_direct_gap_eV": 4.98, "magnetic_order": "none"}, "structure": {"cell": {"a": 13.661, "b": 7.779, "c": 4.704}, "sites": [["Ba", "4c", 0.044, 0.25, 0.2112], ["Si", "8d", 0.1835, 0.5477, 0.6467], ["O", "4c", 0.3384, 0.25, 0.0588], ["O", "8d", 0.0862, 0.0377, 0.7678], ["O", "8d", 0.2183, 0.0517, 0.3526]], "relaxed_in": "PBE", "starting_structure": "a measured one from the Crystallography Open Database", "before_relaxation": {"space_group": "Pnma", "cell": {"a": 13.53, "b": 7.69, "c": 4.63}, "sites": [["Ba", "4c", 0.045, 0.25, 0.213], ["Si", "8d", 0.183, 0.55, 0.637], ["O", "4c", 0.348, 0.25, 0.02], ["O", "8d", 0.084, 0.03, 0.772], ["O", "8d", 0.22, 0.06, 0.354]]}}, "measured": ["Measured at an unlisted temperature: a = 13.530 Å, b = 7.690 Å and c = 4.630 Å (Douglass, American Mineralogist 43, 517, 1958; COD 9000082). The relaxed volume is 3.8% larger. In the measured cell, the relaxed fractional coordinates put every atom within 0.23 Å of its measured place."], "notes_on_the_results": {"notes": ["Relaxed BaSi₂O₅: space group Pnma, 32 atoms in the primitive cell, 15.62 Å³ per atom, 3.63 g/cm³", "Neighbours: Ba has 9 O at 2.72 to 3.15 Å. Si has 4 O (1 at 1.59 and 3 at 1.65 Å) [SiO₄ tetrahedron, angles 105 to 118°]. O1 has 2 Si at 1.65 Å (144° apart) and 1 Ba at 3.01 Å. O2 has 1 Si at 1.59 Å and 3 Ba (1 at 2.72, 1 at 2.86 and 1 at 3.15 Å). O3 has 2 Si at 1.65 Å (136° apart) and 1 Ba at 2.91 Å. The shortest Si–Si distance is 3.06 Å and Ba–Si 3.55 Å.", "DFT ends in this structure both from the starting structure and from a learned potential's guess.", "Formation energy: −2.920 eV per atom, from bcc Ba (space group Im-3m), Si (space group Fd-3m) and O₂ molecules.", "Magnetism: no moments survive from a start with parallel spins.", "Band gap (PBE): 4.81 eV, indirect, from the zone-boundary point k = (0, 0.5, 0) to Γ. The least direct gap is 4.98 eV, at Γ. Here k is in the reciprocal axes of the conventional cell."]}, "run_times": {"this_calculation": ["The learned potential PET-MAD, first guess at the structure, which DFT may not use (32 atoms): 14 s on 4 vCPUs (AMD EPYC).", "PBE single point, 3 runs (32 atoms): from 18 s (80 k-points) to 21 s (24 k-points, spin-polarised) on 4 vCPUs (AMD EPYC), summing to 60 s.", "PBE relaxation (32 atoms, 24 k-points, 9 steps): 13 s on 16 vCPUs (AMD EPYC).", "PBE relaxation (32 atoms, 12 k-points, 6 steps): 14 s on 4 vCPUs (AMD EPYC).", "PBE single point with band energies (32 atoms, 24 k-points, bands at 44 k-points): 12 s on 16 vCPUs (AMD EPYC).", "PBE single point with band energies (32 atoms, 24 k-points, bands at 8 k-points): 11 s on 4 vCPUs (AMD EPYC).", "Together these used 13 vCPU-minutes."]}}